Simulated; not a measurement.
{"material": "amorphous Al₅₆Ca₄₄ oxynitride with 14% N", "family": "silicate glasses and oxynitrides", "design": {"base": "Al", "second": "Ca", "second_percent": 44, "third": null, "third_percent": 0, "fourth": null, "fourth_percent": 0, "nitrogen": 14}, "nominal_atomic_percent": {"Al": 25.5, "Ca": 20.03, "N": 7.63, "O": 46.84}, "method": "One cell of this glass, which learned potentials quenched from the melt and DFT then relaxed. One cell's values scatter about the glass's. Springs kept the hot anions from pairing. So fast a quench leaves more disorder than a real glass has, and the composition may really crystallise or unmix. VASP then calculated the cells in r²SCAN+rVV10 at one k-point, without spin. A cell counts as relaxed if no force is over 0.15 eV/Å. A learned potential proposes how the ions follow a strain or a field, and directions in which it slides are pinned. That can leave one cell's modulus a fifth too high. The moduli are Voigt's averages, an upper bound. Neighbours are counted within 1.32 times the cation's usual distance to its three nearest anions, and their means are over the cations. The mean bond length averages each kind of bond's median. The formation energy is from the elements' crystals and molecules, whose runs had their own cutoff and k-meshes, with no correction. The electrons' responses are plain r²SCAN's. The spectrum is of independent electrons on a finer mesh, with the empty bands raised by HSE06's shift. Tauc's line is fitted where α is 30,000 to 200,000 per cm, and no gap is given where it ends well below the cells' lowest transitions. The index is at 633 nm, from ε∞ in a finite field, with that spectrum's dispersion.", "check_against_measurements": {"summary": "Against measurements on dense films and bulk glasses of oxides and oxynitrides, this method's mean error, and its root-mean-square error in a change, were: density 1% low and 5% (45 cases); Young's modulus 18% low and 21% (29 cases); index 1% high and 3% (34 cases); dielectric constant κ 3% low and 37% (76 cases); Tauc gap 13% low and 23% (31 cases, and 1 with no value). Over amorphous materials of all sorts, they were 1% high and 2% for 50 bond lengths, and 1% high and 13% for 53 coordination numbers. No formation energy or thermal conductivity was compared.", "properties": {"density": {"bar": "met", "least_change_taken_as_resolved": "12%"}, "Young's modulus": {"bar": "missed, with an error in a change of 21% (23% among films), against a bar of 11% and 64% for predicting no change", "least_change_taken_as_resolved": "26%"}, "refractive index": {"bar": "missed, with an error in a change of 4.1% among films, against a bar of 3.5% and 19% for predicting no change", "least_change_taken_as_resolved": "7%"}, "dielectric constant κ": {"bar": "missed, with an error in a change of 37% (45% among films), against a bar of 15% and 90% for predicting no change", "least_change_taken_as_resolved": "57%"}, "Tauc gap": {"bar": "missed, with an error in a change of 23%, against a bar of 9% and 39% for predicting no change", "least_change_taken_as_resolved": "26%"}, "mean bond length": {"bar": "missed, with an error in a change of 2.7% among films, against a bar of 2% and 22% for predicting no change", "least_change_taken_as_resolved": "4%"}, "mean coordination number": {"bar": "missed, with an error in a change of 13% (15% among films), against a bar of 10% and 69% for predicting no change", "least_change_taken_as_resolved": "17%"}}}, "atoms_in_the_cell": {"Al": 25, "Ca": 20, "N": 7, "O": 47}, "density_g_per_cm3": 2.881, "youngs_modulus_gpa": 112.234, "mean_coordination": 4.822, "mean_bond_length_angstrom": 2.103, "formation_energy_ev_per_atom": -3.008, "bulk_modulus_gpa": 90.233, "shear_modulus_gpa": 43.411, "failures": [], "structure_from_the_learned_potential": {"cubic_cell_side_angstrom": 11.023, "positions_angstrom": {"Al": [[10.294, 8.654, 5.044], [4.657, 0.951, 3.433], [3.739, 6.351, 2.559], [0.413, 1.315, 0.643], [9.738, 0.158, 9.372], [7.866, 1.517, 7.555], [1.797, 7.444, 4.983], [10.231, 2.809, 5.991], [8.593, 8.595, 10.421], [2.207, 2.404, 5.882], [8.754, 4.496, 8.293], [1.037, 10.772, 7.145], [9.581, 5.801, 5.491], [2.904, 3.039, 10.706], [2.26, 2.521, 2.698], [6.233, 3.106, 9.503], [4.048, 4.058, 4.291], [9.686, 10.373, 1.909], [7.411, 7.744, 4.895], [5.611, 9.448, 9.547], [9.487, 5.528, 0.387], [8.941, 3.089, 10.924], [3.868, 8.036, 0.701], [5.452, 8.796, 3.722], [4.66, 6.587, 6.22]], "Ca": [[1.292, 5.908, 10.698], [0.628, 5.063, 3.486], [3.475, 4.429, 7.951], [3.581, 9.746, 5.882], [10.593, 7.681, 7.795], [9.504, 2.675, 3.064], [8.746, 7.588, 2.349], [7.182, 0.474, 0.611], [0.227, 2.8, 8.89], [6.395, 6.538, 9.465], [0.865, 0.058, 3.995], [5.872, 2.811, 6.132], [7.142, 9.743, 7.168], [3.254, 7.996, 8.437], [8.366, 10.886, 4.426], [5.522, 3.32, 1.641], [1.139, 8.425, 2.26], [1.17, 9.702, 10.024], [4.186, 0.813, 8.467], [3.631, 0.23, 0.853]], "N": [[9.731, 4.492, 9.899], [5.641, 7.837, 5.34], [10.153, 9.343, 3.355], [9.901, 1.522, 10.677], [0.029, 6.938, 5.242], [9.025, 2.899, 7.395], [2.326, 3.414, 4.279]], "O": [[3.207, 3.229, 1.385], [2.318, 6.506, 3.548], [5.282, 10.898, 10.394], [8.204, 0.179, 8.607], [2.007, 4.089, 9.671], [5.031, 9.71, 7.912], [7.181, 8.795, 3.424], [9.951, 9.345, 9.578], [8.925, 4.139, 1.396], [6.242, 1.982, 8.197], [7.219, 0.804, 6.074], [4.836, 8.06, 10.31], [0.296, 10.653, 1.206], [4.747, 6.34, 7.98], [8.609, 8.708, 5.804], [8.697, 0.735, 2.374], [4.598, 4.865, 5.758], [5.472, 1.077, 1.902], [0.065, 9.553, 6.36], [7.009, 4.528, 8.823], [0.593, 2.356, 2.092], [4.931, 10.419, 4.168], [10.769, 6.323, 1.386], [0.143, 0.504, 8.432], [8.534, 9.524, 0.859], [1.988, 1.463, 10.71], [10.138, 1.436, 4.879], [8.417, 6.915, 0.0], [3.147, 6.446, 0.898], [3.001, 7.34, 6.246], [4.529, 3.126, 9.979], [1.931, 0.634, 5.879], [9.153, 5.868, 7.222], [4.724, 5.023, 2.972], [9.987, 4.19, 4.838], [2.654, 9.244, 0.663], [2.918, 0.898, 2.958], [1.252, 7.522, 9.257], [4.593, 7.965, 2.373], [8.332, 6.378, 4.363], [7.172, 2.702, 10.925], [7.211, 8.707, 9.331], [2.398, 10.11, 8.065], [3.665, 2.457, 6.912], [0.818, 3.064, 6.734], [1.986, 9.059, 4.293], [5.056, 2.556, 4.081]]}}, "structure_relaxed_by_dft": {"cubic_cell_side_angstrom": 11.026, "positions_angstrom": {"Al": [[10.292, 8.658, 5.049], [4.661, 0.944, 3.46], [3.736, 6.359, 2.56], [0.405, 1.312, 0.638], [9.742, 0.156, 9.358], [7.872, 1.518, 7.527], [1.796, 7.447, 4.99], [10.244, 2.81, 5.999], [8.602, 8.595, 10.424], [2.213, 2.406, 5.873], [8.749, 4.499, 8.298], [1.039, 10.787, 7.139], [9.59, 5.805, 5.497], [2.908, 3.032, 10.701], [2.263, 2.513, 2.696], [6.226, 3.09, 9.502], [4.042, 4.069, 4.282], [9.697, 10.376, 1.909], [7.407, 7.733, 4.895], [5.623, 9.455, 9.562], [9.475, 5.51, 0.396], [8.932, 3.075, 10.931], [3.868, 8.057, 0.703], [5.452, 8.8, 3.736], [4.647, 6.593, 6.228]], "Ca": [[1.272, 5.915, 10.695], [0.626, 5.072, 3.487], [3.451, 4.431, 7.945], [3.565, 9.746, 5.891], [10.611, 7.701, 7.799], [9.514, 2.674, 3.075], [8.753, 7.59, 2.352], [7.175, 0.467, 0.627], [0.213, 2.812, 8.894], [6.396, 6.546, 9.434], [0.87, 0.051, 4.004], [5.856, 2.84, 6.151], [7.125, 9.752, 7.147], [3.26, 8.012, 8.452], [8.358, 10.883, 4.415], [5.561, 3.288, 1.687], [1.161, 8.441, 2.258], [1.185, 9.729, 10.014], [4.192, 0.813, 8.464], [3.638, 0.256, 0.858]], "N": [[9.727, 4.479, 9.907], [5.639, 7.834, 5.346], [10.161, 9.345, 3.355], [9.893, 1.512, 10.668], [0.027, 6.947, 5.235], [9.029, 2.911, 7.389], [2.323, 3.419, 4.272]], "O": [[3.239, 3.18, 1.378], [2.328, 6.498, 3.569], [5.285, 10.906, 10.41], [8.226, 0.168, 8.56], [2.002, 4.095, 9.68], [5.031, 9.722, 7.929], [7.179, 8.786, 3.427], [9.963, 9.351, 9.584], [8.912, 4.117, 1.402], [6.255, 1.973, 8.188], [7.215, 0.823, 6.042], [4.839, 8.059, 10.31], [0.3, 10.657, 1.208], [4.74, 6.336, 7.986], [8.608, 8.711, 5.797], [8.716, 0.738, 2.378], [4.575, 4.876, 5.753], [5.49, 1.055, 1.933], [0.071, 9.564, 6.355], [7.007, 4.52, 8.833], [0.595, 2.351, 2.085], [4.94, 10.423, 4.207], [10.762, 6.295, 1.402], [0.148, 0.516, 8.426], [8.544, 9.528, 0.86], [1.974, 1.468, 10.708], [10.155, 1.431, 4.891], [8.431, 6.919, 0.002], [3.1, 6.487, 0.916], [2.988, 7.348, 6.269], [4.51, 3.093, 9.936], [1.941, 0.636, 5.876], [9.157, 5.88, 7.234], [4.72, 5.016, 2.948], [10.008, 4.193, 4.849], [2.665, 9.279, 0.649], [2.921, 0.893, 2.974], [1.255, 7.544, 9.269], [4.59, 7.974, 2.377], [8.345, 6.375, 4.367], [7.162, 2.685, 10.929], [7.22, 8.713, 9.334], [2.392, 10.11, 8.054], [3.673, 2.462, 6.901], [0.831, 3.063, 6.744], [1.993, 9.058, 4.29], [5.058, 2.568, 4.085]]}}, "run_times": ["melt and quench on the learned potential PET-MAD-S 1.6 (with VASP's single points, to correct its pressure), 6 runs (99 to 103 atoms): 5,976 to 7,716 s each on 4 vCPUs (AMD EPYC).", "r²SCAN+rVV10 relaxation in VASP, 6 runs (99 to 103 atoms): 236 to 576 s each on 16 vCPUs (AMD EPYC, Intel Xeon).", "r²SCAN response to a field in VASP, 4 runs (99 to 103 atoms): 866 to 1,781 s each on 16 vCPUs (AMD EPYC).", "r²SCAN+rVV10 force constants in VASP, 4 runs (99 to 103 atoms): 300 to 834 s each on 16 vCPUs (AMD EPYC).", "r²SCAN+rVV10 elastic constants in VASP, 6 runs (99 to 103 atoms): 644 to 1,561 s each on 16 vCPUs (AMD EPYC, Intel Xeon).", "HSE06 levels in VASP, 4 runs (99 to 103 atoms): 137 to 225 s each on 16 vCPUs (AMD EPYC, Intel Xeon).", "r²SCAN optical spectrum in VASP, 4 runs (99 to 103 atoms): 651 to 808 s each on 16 vCPUs (AMD EPYC, Intel Xeon)."]}